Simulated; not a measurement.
{"formula": "GeI2", "space_group": "P-3m1", "property": "relaxed structure and ground state", "method": {"name": "vdW-DF2", "program": "VASP 6.6.1", "in_general": "The crystal is relaxed with density functional theory in VASP, a plane-wave PAW code, using vdW-DF2, a nonlocal van der Waals functional, with spin. DFT starts from a learned potential's guess (PET-MAD or PET-OMat) where that lies near the starting structure, and from the starting structure too where the guess goes far. A few collinear magnetic orders are tried wherever a moment survives, and the relaxation keeps the starting symmetry unless such an order lowers it. All this is at 0 K, for perfectly ordered crystals, without zero-point energy, spin–orbit coupling or a Hubbard U. VASP gives the energies, forces and stresses, and our own optimiser moves the atoms and the cell, with the stress corrected for the finite cutoff.", "caveats": ["Spin–orbit coupling, which is left out, may narrow this gap. In our tests on 207 iodides, pooled over methods from PBE and r²SCAN to hybrids and G₀W₀, it took 0.2 eV off the gap in the median, and up to 0.5."]}, "values": {"volume_Å3_per_atom": 40.84, "density_g_per_cm3": 4.42, "formation_energy_eV_per_atom": -0.408, "band_gap_eV": 1.94, "least_direct_gap_eV": 1.98, "magnetic_order": "none"}, "structure": {"cell": {"a": 4.449, "c": 7.148}, "sites": [["Ge", "1a", 0, 0, 0], ["I", "2d", "1/3", "2/3", 0.2542]], "relaxed_in": "vdW-DF2", "starting_structure": "a calculated one from the Materials Cloud three-dimensional crystals database, as copied in the data set Massive Atomic Diversity", "before_relaxation": {"space_group": "P-3m1", "cell": {"a": 4.191, "c": 6.873}, "sites": [["Ge", "1a", 0, 0, 0], ["I", "2d", "1/3", "2/3", 0.252]]}}, "notes_on_the_results": {"notes": ["Relaxed GeI₂: space group P-3m1, 3 atoms in the primitive cell, 40.84 Å³ per atom, 4.42 g/cm³", "Neighbours: Ge has 6 I at 3.15 Å [GeI₆ octahedron]. I has 3 Ge at 3.15 Å.", "The strongest bonds, judged by their lengths, form layers, and the shortest contact between those is I–I at 4.35 Å.", "DFT ends in this structure both from the starting structure and from a learned potential's guess.", "Formation energy: −0.408 eV per atom, from Ge (space group Fd-3m) and solid I₂ (space group Cmce).", "Magnetism: no moments survive from a start with parallel spins.", "Band gap (vdW-DF2): 1.94 eV, indirect, from a point near k = (0.13, 0, 0.33) to A. At their nearest, the two edges' k-points lie 0.26 Å⁻¹ apart. The least direct gap is 1.98 eV, at A. Spin–orbit coupling, which is left out, may narrow this gap. In our tests on 207 iodides, pooled over methods from PBE and r²SCAN to hybrids and G₀W₀, it took 0.2 eV off the gap in the median, and up to 0.5. Here k is in the reciprocal axes of the conventional cell."]}, "run_times": {"this_calculation": ["VASP, vdW-DF2 single point, 2 runs (3 atoms, 75 k-points, spin-polarised, light settings): 13 to 14 s each on 16 vCPUs (Intel Xeon).", "The learned potential PET-OMat, finite-difference Hessian to precondition DFT's relaxation, 4 runs (3 atoms): 8 to 10 s each on 4 vCPUs (AMD EPYC), summing to 37 s.", "VASP, vdW-DF2 relaxation, 4 runs (3 atoms): from 37 s (36 k-points, 3 steps) to 59 s (240 k-points, 3 steps) on 16 vCPUs (Intel Xeon), summing to 3.3 min.", "VASP, vdW-DF2 single point with band energies (3 atoms, 100 k-points, bands at 93 k-points): 36 s on 16 vCPUs (Intel Xeon).", "Together these used 72 vCPU-minutes."]}}